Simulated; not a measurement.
{"subject": "A step of wet etching: the Ge–O bond of Ge(OH)F₂–OSiH₃, attacked in water by HF₂⁻, with 3 further water molecules", "context": "The cluster is a free molecule that stands for one site of SiGe's oxide, with no lattice to hold it. The etchant is met in buffered and dilute HF. Clusters and etchants are crossed systematically, so this needn't be a workable etch, and one step's rate isn't a film's etch rate.", "cluster_smiles": "[OH][Ge:1]([F])([F])[O:2][SiH3]", "etchant_smiles": "[F-:3].F", "numbered_atoms": "1 is the centre, 2 leaves it, and 3 or an atom like it attacks. Protons on N, O, S and halogens are free to move, so the names are of the starting forms.", "total_charge": -1, "method": {"search": "A learned potential (OrbMol-v2), with a correction for the solvent that we fitted to DFT, searched at random for the complexes, intermediates and saddles, with protons passing directly or by way of the other molecules. It kept only paths on which the named etchant breaks the named bond, though a water may bind the centre too, and which leave the cluster's other bonds whole. So an attack by another of the molecules, on another bond or on a capping group may be faster. Most of that search ran on a quicker network that we taught to copy the potential, which then refined the lowest. All structures are closed shells, so no path by way of radicals, or of the solid's own electrons and holes, was searched.", "structures_and_vibrations": "B3LYP-D4 in PySCF, in a C-PCM continuum of water with SMD's radii (but at least 2 Å for metals), then converged the lowest candidates, followed each saddle downhill to both its ends by relaxations in short steps, and gave the vibrations, by differences of its forces. Its basis is def2-SVP on H to F, and def2-TZVP on heavier atoms without the main groups' f functions, with diffuse functions on N, chalcogens and halogens. Every structure, vibration and energy here is from DFT or beyond. ", "energies": "Final energies are single points by PySCF, in the def2-TZVPD basis with density fitting, in SMD's continuum of water at 25 °C, with SMD18's radii for Br and I and at least 2 Å for each metal. Elements past Kr have def2's scalar-relativistic core potentials, and there is no other relativity, no spin–orbit coupling and no counterpoise correction. The second continuum is C-PCM, with 1.2 times the van der Waals radii (1.32 Å for H, and at least 2.4 Å for metals) and no surface tensions. The values in a vacuum are on the same structures. There most ions with two or more negative charges don't bind their last electrons, which only the basis holds in. CCSD(T) is a composite estimate of its basis limit in a vacuum, with ωB97M-V's solvation energy added: Hartree–Fock in quadruple zeta, MP2's correlation extrapolated from triple and quadruple zeta (both by PySCF), and Psi4's DLPNO-CCSD(T) less its local MP2 in triple zeta, with its normal cut-offs, but for a tight one on pairs and looser ones on triples. The bases are jun-cc-pV(n+d)Z for H, B to F and Al to Cl, cc-pwCVnZ for the d block, and aug-cc-pwCVnZ less its highest diffuse shell for the heavier p block, with core potentials from Cu on. The d block's outer cores and the heavier p block's d shells are correlated, and other cores are frozen. On 14 small reactions of ours, the local approximation was 0.014 eV (0.6% of their mean size) from canonical CCSD(T) on average, and at most 0.04 eV (3%), and bound every complex a little too weakly.", "charges_and_bond_orders": "Charges, Wiberg's bond orders (both in intrinsic atomic orbitals) and frontier levels are ωB97M-V's in SMD. Atoms are numbered by their lines in that point's own structure, and angles are in degrees.", "free_energies": "A free energy adds to each method's energy the zero-point and thermal terms of a rigid rotor and harmonic oscillator, with Grimme's free-rotor entropy for soft modes, at 1 mol/L. Each state is the lowest arrangement that was found for it, with no symmetry number or entropy of conformers, so values are for one bond. Changes of conformer and of hydrogen bonds, the moves of protons away from an intermediate's centre or within the reactants' and products' complexes, and a metal's uptake of water are all taken to be fast.", "barriers_and_rates": "The barrier is the largest rise in free energy along the path, from the separate reactants, their complex, or any intermediate that is reached before that rise's top. B3LYP-D4, with estimated thermal terms, judges which minima off the path are so reached. But where such a minimum seemed deep enough to raise the barrier, and its way in lay within about 30 kJ/mol of that top, ωB97M-V at 25 °C settles it for all methods. Every method's barrier is along the path that is lowest by ωB97M-V, which needn't be its own lowest. Rates are Eyring's, with no tunnelling or recrossing. The continuum is that of pure water at 25 °C at every temperature, which is a rough stand-in for a hot or concentrated bath, and its own entropy is counted in the energy. Bringing molecules together costs a gas's entropy here, so a barrier from the separate reactants probably grows too fast with temperature, by roughly 15 kJ/mol in 100 K, and these rates give no reliable activation energy."}, "known_errors": "These calculations missed their check against measurements, in every method. On 31 measured rates of molecules in water, ωB97M-V's barriers are 13 kJ/mol (17%) off on average, which is over a hundredfold in rate. It orders 49 of 53 clearly different pairs of molecules' rates rightly, but its differences are about as far off as the measured ones are large. Against 19 etch rates of Si, Ge and their compounds, each taken as one site's barrier, it's 27 kJ/mol (30%) off, and orders only 16 of 21 clear pairs rightly, so it doesn't predict selectivities. Its 22 activation energies are 30 kJ/mol (51%) too low on average. No molecule tested an oxidation, fluoride's attack on Si, or any bond of Si or Ge but Si–O, and nothing tested HfO₂, ZrO₂, a low-k film or any III–V compound but AlN. In our own tests, three new searches in place of the one, with an earlier and less thorough way of following them up, moved 102 barriers by 4 kJ/mol (6%) on average, 13 of them by over 10, and by at most 26. Converging and vibrating the structures again in a triple-zeta basis on every atom moved 21 smaller cases' barriers by 1.2 kJ/mol (1.4%) on average, and by at most 4. The forces leave out the grid's response. Adding it, on a finer grid, moved 34 structures' free energies by 0.3 kJ/mol on average (0.4% of a typical barrier), and by at most 3.", "separate_reactants": {"about": "The zero of every level is the cluster alone at 1 mol/L, and the etchant together with its waters at 1 mol/L, each in the continuum. The etchant's waters are arranged as in a further search, for forms with fewer hydrogen bonds, whose softer vibrations lower the free energy. ", "cluster": {"centre": "Ge2", "centre's_charge": 1.94, "centre's_neighbours": [{"atoms": "Ge2–O5", "group": "O(Si), which leaves", "length_ang": 1.727, "bond_order": 0.81, "charge": -0.97, "hydrogen_bonds_accepted": 0}, {"atoms": "Ge2–O1", "group": "OH", "length_ang": 1.746, "bond_order": 0.84, "charge": -0.84, "hydrogen_bonds_accepted": 0, "angle_from_the_leaving_atom": 112}, {"atoms": "Ge2–F3", "group": "F", "length_ang": 1.743, "bond_order": 0.65, "charge": -0.56, "hydrogen_bonds_accepted": 0, "angle_from_the_leaving_atom": 109}, {"atoms": "Ge2–F4", "group": "F", "length_ang": 1.744, "bond_order": 0.65, "charge": -0.56, "hydrogen_bonds_accepted": 0, "angle_from_the_leaving_atom": 109}], "highest_filled_eV": -11.454, "lowest_empty_eV": 0.32}, "etchant_with_its_waters": {"molecules": "HF₂⁻ + 3 H₂O", "highest_filled_eV": -11.33, "imaginary_modes_counted_as_real_per_cm": ["52i"]}}, "mechanism": "associative: the centre takes a new group, and the bond breaks afterwards", "lowest_path_found": [{"point": "the reactants' complex", "molecules": "GeSiH₄O₂F₂ + HF₂⁻ + 3 H₂O", "free_energy_at_25_C_kJ_per_mol": {"ωB97M-V": 30.8, "PBE0-D3(BJ)": 21.2, "r²SCAN-D4": 17.4, "LC-ωPBE-D3(BJ)": 31.5, "ωB97M-V in C-PCM": 23.5}, "energy_without_thermal_terms_by_ωB97M-V_kJ_per_mol": -42.8, "centre": "Ge2", "centre's_charge": 1.91, "centre's_neighbours": [{"atoms": "Ge2–O5", "group": "O(Si), which leaves", "length_ang": 1.747, "bond_order": 0.76, "charge": -0.96, "hydrogen_bonds_accepted": 1}, {"atoms": "Ge2–O1", "group": "OH", "length_ang": 1.726, "bond_order": 0.91, "charge": -0.88, "hydrogen_bonds_accepted": 0, "angle_from_the_leaving_atom": 119}, {"atoms": "Ge2–F3", "group": "F", "length_ang": 1.746, "bond_order": 0.65, "charge": -0.56, "hydrogen_bonds_accepted": 0, "angle_from_the_leaving_atom": 108}, {"atoms": "Ge2–F4", "group": "F", "length_ang": 1.746, "bond_order": 0.65, "charge": -0.56, "hydrogen_bonds_accepted": 0, "angle_from_the_leaving_atom": 104}], "imaginary_modes_counted_as_real_per_cm": ["26i"]}, {"point": "saddle 1", "what": "Between the two ends of its descents, Ge2–F7 forms and H16 moves from F7 to F8.", "unstable_mode_per_cm": "38i", "that_mode_mostly_changes": ["Ge2–F7"], "free_energy_at_25_C_kJ_per_mol": {"ωB97M-V": 28.6, "PBE0-D3(BJ)": 25.3, "r²SCAN-D4": 15.3, "LC-ωPBE-D3(BJ)": 33.6, "ωB97M-V in C-PCM": 18.7}, "energy_without_thermal_terms_by_ωB97M-V_kJ_per_mol": -47.1, "note": "By ωB97M-V, with the thermal terms, it lies under a neighbouring minimum, and so is no barrier from that side.", "centre": "Ge2", "centre's_charge": 1.9, "centre's_neighbours": [{"atoms": "Ge2–O5", "group": "O(Si), which leaves", "length_ang": 1.733, "bond_order": 0.79, "charge": -0.97, "hydrogen_bonds_accepted": 0}, {"atoms": "Ge2–O1", "group": "OH", "length_ang": 1.725, "bond_order": 0.91, "charge": -0.87, "hydrogen_bonds_accepted": 0, "angle_from_the_leaving_atom": 119}, {"atoms": "Ge2–F3", "group": "F", "length_ang": 1.753, "bond_order": 0.64, "charge": -0.57, "hydrogen_bonds_accepted": 0, "angle_from_the_leaving_atom": 107}, {"atoms": "Ge2–F4", "group": "F", "length_ang": 1.754, "bond_order": 0.63, "charge": -0.56, "hydrogen_bonds_accepted": 0, "angle_from_the_leaving_atom": 110}, {"atoms": "Ge2–F7", "group": "F", "length_ang": 3.298, "bond_order": 0, "charge": -0.61, "hydrogen_bonds_accepted": 2, "angle_from_the_leaving_atom": 65}], "other_changing_bonds": [{"atoms": "F7–H16", "length_ang": 1.164, "bond_order": 0.39}, {"atoms": "F8–H16", "length_ang": 1.12, "bond_order": 0.43}]}, {"point": "intermediate 1", "what": "an adduct", "molecules": "GeSiH₄O₂F₃⁻ + HF + 3 H₂O", "free_energy_at_25_C_kJ_per_mol": {"ωB97M-V": -23.7, "PBE0-D3(BJ)": -21.5, "r²SCAN-D4": -36.8, "LC-ωPBE-D3(BJ)": -15.6, "ωB97M-V in C-PCM": -34.0}, "energy_without_thermal_terms_by_ωB97M-V_kJ_per_mol": -106.9, "centre": "Ge2", "centre's_charge": 1.85, "centre's_neighbours": [{"atoms": "Ge2–O5", "group": "O(Si), which leaves", "length_ang": 1.8, "bond_order": 0.67, "charge": -0.97, "hydrogen_bonds_accepted": 1}, {"atoms": "Ge2–O1", "group": "OH", "length_ang": 1.786, "bond_order": 0.74, "charge": -0.85, "hydrogen_bonds_accepted": 1, "angle_from_the_leaving_atom": 121}, {"atoms": "Ge2–F3", "group": "F", "length_ang": 1.823, "bond_order": 0.53, "charge": -0.63, "hydrogen_bonds_accepted": 0, "angle_from_the_leaving_atom": 91}, {"atoms": "Ge2–F4", "group": "F", "length_ang": 1.783, "bond_order": 0.6, "charge": -0.59, "hydrogen_bonds_accepted": 0, "angle_from_the_leaving_atom": 118}, {"atoms": "Ge2–F7", "group": "F", "length_ang": 1.846, "bond_order": 0.49, "charge": -0.63, "hydrogen_bonds_accepted": 0, "angle_from_the_leaving_atom": 90}]}, {"point": "saddle 2", "what": "Between the two ends of its descents, Ge2–F8 forms and H22 moves from F8 to O9.", "unstable_mode_per_cm": "84i", "that_mode_mostly_changes": ["Ge2–F8"], "free_energy_at_25_C_kJ_per_mol": {"ωB97M-V": -6.4, "PBE0-D3(BJ)": 3.9, "r²SCAN-D4": -19.2, "LC-ωPBE-D3(BJ)": 8.1, "ωB97M-V in C-PCM": -13.5}, "energy_without_thermal_terms_by_ωB97M-V_kJ_per_mol": -91.4, "centre": "Ge2", "centre's_charge": 1.83, "centre's_neighbours": [{"atoms": "Ge2–O5", "group": "O(Si), which leaves", "length_ang": 1.82, "bond_order": 0.64, "charge": -0.97, "hydrogen_bonds_accepted": 1}, {"atoms": "Ge2–O1", "group": "OH", "length_ang": 1.797, "bond_order": 0.71, "charge": -0.9, "hydrogen_bonds_accepted": 0, "angle_from_the_leaving_atom": 106}, {"atoms": "Ge2–F3", "group": "F", "length_ang": 1.821, "bond_order": 0.52, "charge": -0.61, "hydrogen_bonds_accepted": 0, "angle_from_the_leaving_atom": 90}, {"atoms": "Ge2–F4", "group": "F", "length_ang": 1.838, "bond_order": 0.5, "charge": -0.59, "hydrogen_bonds_accepted": 1, "angle_from_the_leaving_atom": 88}, {"atoms": "Ge2–F7", "group": "F", "length_ang": 1.798, "bond_order": 0.57, "charge": -0.6, "hydrogen_bonds_accepted": 0, "angle_from_the_leaving_atom": 151}, {"atoms": "Ge2–F8", "group": "FH", "length_ang": 2.586, "bond_order": 0.11, "charge": -0.56, "hydrogen_bonds_accepted": 0, "angle_from_the_leaving_atom": 77}], "other_changing_bonds": [{"atoms": "F8–H22", "length_ang": 1.044, "bond_order": 0.51}, {"atoms": "O9–H22", "length_ang": 1.351, "bond_order": 0.31}]}, {"point": "intermediate 2", "what": "an adduct", "molecules": "GeSiH₄O₂F₄²⁻ + H₃O⁺ + 2 H₂O", "free_energy_at_25_C_kJ_per_mol": {"ωB97M-V": -31.0, "PBE0-D3(BJ)": -23.3, "r²SCAN-D4": -49.8, "LC-ωPBE-D3(BJ)": -19.2, "ωB97M-V in C-PCM": -34.2}, "energy_without_thermal_terms_by_ωB97M-V_kJ_per_mol": -125.5, "centre": "Ge2", "centre's_charge": 1.81, "centre's_neighbours": [{"atoms": "Ge2–O5", "group": "O(Si), which leaves", "length_ang": 1.893, "bond_order": 0.53, "charge": -0.96, "hydrogen_bonds_accepted": 1}, {"atoms": "Ge2–O1", "group": "OH", "length_ang": 1.859, "bond_order": 0.6, "charge": -0.87, "hydrogen_bonds_accepted": 1, "angle_from_the_leaving_atom": 91}, {"atoms": "Ge2–F3", "group": "F", "length_ang": 1.842, "bond_order": 0.5, "charge": -0.65, "hydrogen_bonds_accepted": 0, "angle_from_the_leaving_atom": 92}, {"atoms": "Ge2–F4", "group": "F", "length_ang": 1.844, "bond_order": 0.5, "charge": -0.63, "hydrogen_bonds_accepted": 0, "angle_from_the_leaving_atom": 89}, {"atoms": "Ge2–F7", "group": "F", "length_ang": 1.877, "bond_order": 0.45, "charge": -0.61, "hydrogen_bonds_accepted": 1, "angle_from_the_leaving_atom": 90}, {"atoms": "Ge2–F8", "group": "F", "length_ang": 1.842, "bond_order": 0.51, "charge": -0.64, "hydrogen_bonds_accepted": 0, "angle_from_the_leaving_atom": 178}]}, {"point": "saddle 3", "what": "Between the two ends of its descents, H20 moves from O9 to O5.", "unstable_mode_per_cm": "476i", "that_mode_mostly_changes": ["O9–H20", "O5–H20"], "free_energy_at_25_C_kJ_per_mol": {"ωB97M-V": -36.8, "PBE0-D3(BJ)": -29.1, "r²SCAN-D4": -55.5, "LC-ωPBE-D3(BJ)": -25.2, "ωB97M-V in C-PCM": -44.6}, "energy_without_thermal_terms_by_ωB97M-V_kJ_per_mol": -123.3, "note": "By ωB97M-V, with the thermal terms, it lies under a neighbouring minimum, and so is no barrier from that side.", "centre": "Ge2", "centre's_charge": 1.83, "centre's_neighbours": [{"atoms": "Ge2–O5", "group": "OH(Si), which leaves", "length_ang": 1.971, "bond_order": 0.43, "charge": -0.88, "hydrogen_bonds_accepted": 0}, {"atoms": "Ge2–O1", "group": "OH", "length_ang": 1.848, "bond_order": 0.62, "charge": -0.86, "hydrogen_bonds_accepted": 1, "angle_from_the_leaving_atom": 92}, {"atoms": "Ge2–F3", "group": "F", "length_ang": 1.836, "bond_order": 0.51, "charge": -0.62, "hydrogen_bonds_accepted": 0, "angle_from_the_leaving_atom": 85}, {"atoms": "Ge2–F4", "group": "F", "length_ang": 1.833, "bond_order": 0.51, "charge": -0.64, "hydrogen_bonds_accepted": 0, "angle_from_the_leaving_atom": 90}, {"atoms": "Ge2–F7", "group": "F", "length_ang": 1.847, "bond_order": 0.48, "charge": -0.6, "hydrogen_bonds_accepted": 1, "angle_from_the_leaving_atom": 89}, {"atoms": "Ge2–F8", "group": "F", "length_ang": 1.828, "bond_order": 0.52, "charge": -0.64, "hydrogen_bonds_accepted": 0, "angle_from_the_leaving_atom": 174}], "other_changing_bonds": [{"atoms": "O5–H20", "length_ang": 1.171, "bond_order": 0.45}, {"atoms": "O9–H20", "length_ang": 1.253, "bond_order": 0.38}]}, {"point": "intermediate 3", "what": "an adduct", "molecules": "GeSiH₅O₂F₄⁻ + 3 H₂O", "free_energy_at_25_C_kJ_per_mol": {"ωB97M-V": -40.8, "PBE0-D3(BJ)": -30.3, "r²SCAN-D4": -55.1, "LC-ωPBE-D3(BJ)": -27.6, "ωB97M-V in C-PCM": -50.0}, "energy_without_thermal_terms_by_ωB97M-V_kJ_per_mol": -128.1, "centre": "Ge2", "centre's_charge": 1.84, "centre's_neighbours": [{"atoms": "Ge2–O5", "group": "OH(Si), which leaves", "length_ang": 2.015, "bond_order": 0.39, "charge": -0.84, "hydrogen_bonds_accepted": 0}, {"atoms": "Ge2–O1", "group": "OH", "length_ang": 1.846, "bond_order": 0.62, "charge": -0.86, "hydrogen_bonds_accepted": 1, "angle_from_the_leaving_atom": 90}, {"atoms": "Ge2–F3", "group": "F", "length_ang": 1.821, "bond_order": 0.53, "charge": -0.63, "hydrogen_bonds_accepted": 0, "angle_from_the_leaving_atom": 175}, {"atoms": "Ge2–F4", "group": "F", "length_ang": 1.836, "bond_order": 0.49, "charge": -0.6, "hydrogen_bonds_accepted": 1, "angle_from_the_leaving_atom": 89}, {"atoms": "Ge2–F7", "group": "F", "length_ang": 1.822, "bond_order": 0.53, "charge": -0.63, "hydrogen_bonds_accepted": 0, "angle_from_the_leaving_atom": 86}, {"atoms": "Ge2–F8", "group": "F", "length_ang": 1.834, "bond_order": 0.5, "charge": -0.62, "hydrogen_bonds_accepted": 0, "angle_from_the_leaving_atom": 85}]}, {"point": "saddle 4", "what": "Between the two ends of its descents, Ge2–O5 breaks.", "unstable_mode_per_cm": "58i", "that_mode_mostly_changes": ["Ge2–O5"], "free_energy_at_25_C_kJ_per_mol": {"ωB97M-V": -11.2, "PBE0-D3(BJ)": -1.8, "r²SCAN-D4": -21.8, "LC-ωPBE-D3(BJ)": 2.5, "ωB97M-V in C-PCM": -23.2}, "energy_without_thermal_terms_by_ωB97M-V_kJ_per_mol": -97.9, "centre": "Ge2", "centre's_charge": 1.88, "centre's_neighbours": [{"atoms": "Ge2–O5", "group": "OH(Si), which leaves", "length_ang": 2.972, "bond_order": 0.05, "charge": -0.88, "hydrogen_bonds_accepted": 1}, {"atoms": "Ge2–O1", "group": "OH", "length_ang": 1.791, "bond_order": 0.74, "charge": -0.86, "hydrogen_bonds_accepted": 1, "angle_from_the_leaving_atom": 76}, {"atoms": "Ge2–F3", "group": "F", "length_ang": 1.816, "bond_order": 0.54, "charge": -0.63, "hydrogen_bonds_accepted": 0, "angle_from_the_leaving_atom": 86}, {"atoms": "Ge2–F4", "group": "F", "length_ang": 1.82, "bond_order": 0.53, "charge": -0.62, "hydrogen_bonds_accepted": 0, "angle_from_the_leaving_atom": 86}, {"atoms": "Ge2–F7", "group": "F", "length_ang": 1.791, "bond_order": 0.58, "charge": -0.58, "hydrogen_bonds_accepted": 0, "angle_from_the_leaving_atom": 70}, {"atoms": "Ge2–F8", "group": "F", "length_ang": 1.779, "bond_order": 0.59, "charge": -0.6, "hydrogen_bonds_accepted": 0, "angle_from_the_leaving_atom": 174}]}, {"point": "the products' complex", "molecules": "GeH₃O₂F₄⁻ + SiH₄O + 2 H₂O", "free_energy_at_25_C_kJ_per_mol": {"ωB97M-V": -44.3, "PBE0-D3(BJ)": -32.6, "r²SCAN-D4": -57.6, "LC-ωPBE-D3(BJ)": -30.3, "ωB97M-V in C-PCM": -53.1}, "energy_without_thermal_terms_by_ωB97M-V_kJ_per_mol": -134.7, "centre": "Ge2", "centre's_charge": 1.84, "centre's_neighbours": [{"atoms": "Ge2–O5", "group": "OH(Si), which leaves", "length_ang": 3.826, "bond_order": 0, "charge": -0.92, "hydrogen_bonds_accepted": 1}, {"atoms": "Ge2–O1", "group": "OH", "length_ang": 1.849, "bond_order": 0.61, "charge": -0.85, "hydrogen_bonds_accepted": 1}, {"atoms": "Ge2–F3", "group": "F", "length_ang": 1.828, "bond_order": 0.52, "charge": -0.64, "hydrogen_bonds_accepted": 0}, {"atoms": "Ge2–F4", "group": "F", "length_ang": 1.821, "bond_order": 0.53, "charge": -0.63, "hydrogen_bonds_accepted": 0}, {"atoms": "Ge2–F7", "group": "F", "length_ang": 1.846, "bond_order": 0.5, "charge": -0.61, "hydrogen_bonds_accepted": 1}, {"atoms": "Ge2–F8", "group": "F", "length_ang": 1.823, "bond_order": 0.52, "charge": -0.62, "hydrogen_bonds_accepted": 0}, {"atoms": "Ge2–O9", "group": "OH₂", "length_ang": 2.005, "bond_order": 0.41, "charge": -0.7, "hydrogen_bonds_accepted": 0}]}], "barrier": {"at_25_C_kJ_per_mol": {"ωB97M-V": 45.6, "PBE0-D3(BJ)": 41.5, "r²SCAN-D4": 46.8, "LC-ωPBE-D3(BJ)": 44.6, "ωB97M-V in C-PCM": 42.8}, "range_over_the_methods_kJ_per_mol": 5.3, "that_range_as_percent_of_ωB97M-V's_barrier": 12, "by_ωB97M-V_it_runs": "from intermediate 6, a side well that is reached more easily than that top, to saddle 4", "its_parts_by_ωB97M-V_kJ_per_mol": {"energy_in_a_vacuum": 26.7, "the_continuum": 24.5, "zero_point_energy": -4.1, "thermal_enthalpy": 0.0, "minus_T_times_entropy": -1.4}, "the_same_rise_by_the_structures'_B3LYP-D4_kJ_per_mol": 43.8}, "rates": [{"celsius": 25, "barrier_by_ωB97M-V_kJ_per_mol": 45.6, "log10_of_the_rate_per_second_with_1_mol_per_L_of_etchant": {"ωB97M-V": 4.8, "PBE0-D3(BJ)": 5.5, "r²SCAN-D4": 4.6, "LC-ωPBE-D3(BJ)": 5.0, "ωB97M-V in C-PCM": 5.3}}, {"celsius": 80, "barrier_by_ωB97M-V_kJ_per_mol": 45.7, "log10_of_the_rate_per_second_with_1_mol_per_L_of_etchant": {"ωB97M-V": 6.1, "PBE0-D3(BJ)": 6.7, "r²SCAN-D4": 5.9, "LC-ωPBE-D3(BJ)": 6.0, "ωB97M-V in C-PCM": 6.5}}], "another_path": {"mechanism": "associative: the centre takes a new group, and the bond breaks afterwards", "points": ["the reactants' complex", {"point": "held point 1", "what": "No lower saddle was found for this part, in which Ge2–O11 forms and H16 moves from F7 to F8. In its place this is the structure relaxed with Ge2–O11 held apart, from which DFT falls to the bonded side when it's let go.", "force_left_on_that_bond_eV_per_ang": 0.06, "free_energy_at_25_C_kJ_per_mol": {"ωB97M-V": 31.8, "PBE0-D3(BJ)": 29.3, "r²SCAN-D4": 23.7, "LC-ωPBE-D3(BJ)": 35.8, "ωB97M-V in C-PCM": 20.1}, "energy_without_thermal_terms_by_ωB97M-V_kJ_per_mol": -38.9, "centre": "Ge2", "centre's_charge": 1.91, "centre's_neighbours": [{"atoms": "Ge2–O5", "group": "O(Si), which leaves", "length_ang": 1.73, "bond_order": 0.8, "charge": -0.96, "hydrogen_bonds_accepted": 0}, {"atoms": "Ge2–O1", "group": "OH", "length_ang": 1.733, "bond_order": 0.87, "charge": -0.85, "hydrogen_bonds_accepted": 1, "angle_from_the_leaving_atom": 118}, {"atoms": "Ge2–F3", "group": "F", "length_ang": 1.75, "bond_order": 0.64, "charge": -0.56, "hydrogen_bonds_accepted": 0, "angle_from_the_leaving_atom": 107}, {"atoms": "Ge2–F4", "group": "F", "length_ang": 1.747, "bond_order": 0.64, "charge": -0.56, "hydrogen_bonds_accepted": 0, "angle_from_the_leaving_atom": 112}, {"atoms": "Ge2–O11", "group": "OH₂", "length_ang": 3.458, "bond_order": 0, "charge": -0.84, "hydrogen_bonds_accepted": 0, "angle_from_the_leaving_atom": 70}]}, {"point": "intermediate 4", "what": "an adduct", "molecules": "GeSiH₆O₃F₂ + HF₂⁻ + 2 H₂O", "free_energy_at_25_C_kJ_per_mol": {"ωB97M-V": -6.4, "PBE0-D3(BJ)": -9.8, "r²SCAN-D4": -23.7, "LC-ωPBE-D3(BJ)": -5.0, "ωB97M-V in C-PCM": -17.0}, "energy_without_thermal_terms_by_ωB97M-V_kJ_per_mol": -77.5, "centre": "Ge2", "centre's_charge": 1.83, "centre's_neighbours": [{"atoms": "Ge2–O5", "group": "O(Si), which leaves", "length_ang": 1.782, "bond_order": 0.71, "charge": -0.98, "hydrogen_bonds_accepted": 0}, {"atoms": "Ge2–O1", "group": "OH", "length_ang": 1.787, "bond_order": 0.76, "charge": -0.87, "hydrogen_bonds_accepted": 0, "angle_from_the_leaving_atom": 122}, {"atoms": "Ge2–F3", "group": "F", "length_ang": 1.819, "bond_order": 0.52, "charge": -0.63, "hydrogen_bonds_accepted": 0, "angle_from_the_leaving_atom": 91}, {"atoms": "Ge2–F4", "group": "F", "length_ang": 1.847, "bond_order": 0.49, "charge": -0.63, "hydrogen_bonds_accepted": 0, "angle_from_the_leaving_atom": 92}, {"atoms": "Ge2–O11", "group": "OH₂", "length_ang": 1.853, "bond_order": 0.57, "charge": -0.71, "hydrogen_bonds_accepted": 0, "angle_from_the_leaving_atom": 116}]}, {"point": "saddle 5", "what": "Between the two ends of its descents, Ge2–F7 forms and H16 moves from F7 to F8.", "unstable_mode_per_cm": "88i", "that_mode_mostly_changes": ["Ge2–F7"], "free_energy_at_25_C_kJ_per_mol": {"ωB97M-V": 21.6, "PBE0-D3(BJ)": 28.8, "r²SCAN-D4": 6.5, "LC-ωPBE-D3(BJ)": 33.4, "ωB97M-V in C-PCM": 13.4}, "energy_without_thermal_terms_by_ωB97M-V_kJ_per_mol": -64.3, "centre": "Ge2", "centre's_charge": 1.81, "centre's_neighbours": [{"atoms": "Ge2–O5", "group": "O(Si), which leaves", "length_ang": 1.786, "bond_order": 0.69, "charge": -0.99, "hydrogen_bonds_accepted": 0}, {"atoms": "Ge2–O1", "group": "OH", "length_ang": 1.791, "bond_order": 0.75, "charge": -0.88, "hydrogen_bonds_accepted": 0, "angle_from_the_leaving_atom": 108}, {"atoms": "Ge2–F3", "group": "F", "length_ang": 1.79, "bond_order": 0.57, "charge": -0.59, "hydrogen_bonds_accepted": 0, "angle_from_the_leaving_atom": 101}, {"atoms": "Ge2–F4", "group": "F", "length_ang": 1.805, "bond_order": 0.56, "charge": -0.61, "hydrogen_bonds_accepted": 0, "angle_from_the_leaving_atom": 98}, {"atoms": "Ge2–F7", "group": "F", "length_ang": 2.725, "bond_order": 0.09, "charge": -0.61, "hydrogen_bonds_accepted": 2, "angle_from_the_leaving_atom": 171}, {"atoms": "Ge2–O11", "group": "OH₂", "length_ang": 2.007, "bond_order": 0.42, "charge": -0.69, "hydrogen_bonds_accepted": 0, "angle_from_the_leaving_atom": 95}], "other_changing_bonds": [{"atoms": "F7–H16", "length_ang": 1.183, "bond_order": 0.38}, {"atoms": "F8–H16", "length_ang": 1.109, "bond_order": 0.44}]}, {"point": "intermediate 5", "what": "an adduct", "molecules": "GeSiH₆O₃F₃⁻ + HF + 2 H₂O", "free_energy_at_25_C_kJ_per_mol": {"ωB97M-V": -34.2, "PBE0-D3(BJ)": -25.0, "r²SCAN-D4": -49.6, "LC-ωPBE-D3(BJ)": -23.1, "ωB97M-V in C-PCM": -43.8}, "energy_without_thermal_terms_by_ωB97M-V_kJ_per_mol": -120.5, "centre": "Ge2", "centre's_charge": 1.81, "centre's_neighbours": [{"atoms": "Ge2–O5", "group": "O(Si), which leaves", "length_ang": 1.854, "bond_order": 0.58, "charge": -0.99, "hydrogen_bonds_accepted": 1}, {"atoms": "Ge2–O1", "group": "OH", "length_ang": 1.895, "bond_order": 0.53, "charge": -0.78, "hydrogen_bonds_accepted": 1, "angle_from_the_leaving_atom": 90}, {"atoms": "Ge2–F3", "group": "F", "length_ang": 1.82, "bond_order": 0.53, "charge": -0.63, "hydrogen_bonds_accepted": 0, "angle_from_the_leaving_atom": 174}, {"atoms": "Ge2–F4", "group": "F", "length_ang": 1.831, "bond_order": 0.51, "charge": -0.62, "hydrogen_bonds_accepted": 0, "angle_from_the_leaving_atom": 91}, {"atoms": "Ge2–F8", "group": "F", "length_ang": 1.823, "bond_order": 0.53, "charge": -0.63, "hydrogen_bonds_accepted": 0, "angle_from_the_leaving_atom": 95}, {"atoms": "Ge2–O11", "group": "OH₂", "length_ang": 2.019, "bond_order": 0.4, "charge": -0.7, "hydrogen_bonds_accepted": 0, "angle_from_the_leaving_atom": 88}]}, {"point": "saddle 6", "what": "Between the two ends of its descents, Ge2–O5 breaks, H12 moves from O11 to F7 and H22 moves from F7 to O5.", "unstable_mode_per_cm": "52i", "that_mode_mostly_changes": ["Ge2–O5"], "free_energy_at_25_C_kJ_per_mol": {"ωB97M-V": 4.5, "PBE0-D3(BJ)": 15.3, "r²SCAN-D4": -7.8, "LC-ωPBE-D3(BJ)": 17.7, "ωB97M-V in C-PCM": -5.1}, "energy_without_thermal_terms_by_ωB97M-V_kJ_per_mol": -78.6, "centre": "Ge2", "centre's_charge": 1.83, "centre's_neighbours": [{"atoms": "Ge2–O5", "group": "OH(Si), which leaves", "length_ang": 2.586, "bond_order": 0.12, "charge": -0.85, "hydrogen_bonds_accepted": 1}, {"atoms": "Ge2–O1", "group": "OH", "length_ang": 1.798, "bond_order": 0.72, "charge": -0.9, "hydrogen_bonds_accepted": 0, "angle_from_the_leaving_atom": 176}, {"atoms": "Ge2–F3", "group": "F", "length_ang": 1.812, "bond_order": 0.54, "charge": -0.62, "hydrogen_bonds_accepted": 0, "angle_from_the_leaving_atom": 84}, {"atoms": "Ge2–F4", "group": "F", "length_ang": 1.809, "bond_order": 0.55, "charge": -0.59, "hydrogen_bonds_accepted": 0, "angle_from_the_leaving_atom": 75}, {"atoms": "Ge2–F8", "group": "F", "length_ang": 1.819, "bond_order": 0.53, "charge": -0.62, "hydrogen_bonds_accepted": 0, "angle_from_the_leaving_atom": 82}, {"atoms": "Ge2–O11", "group": "OH", "length_ang": 1.849, "bond_order": 0.61, "charge": -0.8, "hydrogen_bonds_accepted": 1, "angle_from_the_leaving_atom": 78}], "other_changing_bonds": [{"atoms": "F7–H12", "length_ang": 1.06, "bond_order": 0.49}, {"atoms": "O11–H12", "length_ang": 1.318, "bond_order": 0.33}]}, "the products' complex"], "barrier_at_25_C_kJ_per_mol": {"ωB97M-V": 38.7, "PBE0-D3(BJ)": 40.2, "r²SCAN-D4": 41.8, "LC-ωPBE-D3(BJ)": 40.8, "ωB97M-V in C-PCM": 38.7}}, "other_minima": [{"point": "intermediate 6", "what": "an adduct", "molecules": "GeSiH₅O₂F₄⁻ + 3 H₂O", "free_energy_at_25_C_kJ_per_mol": {"ωB97M-V": -56.9, "PBE0-D3(BJ)": -43.2, "r²SCAN-D4": -68.6, "LC-ωPBE-D3(BJ)": -42.1, "ωB97M-V in C-PCM": -66.0}, "energy_without_thermal_terms_by_ωB97M-V_kJ_per_mol": -149.0, "centre": "Ge2", "centre's_charge": 1.84, "centre's_neighbours": [{"atoms": "Ge2–O5", "group": "O(Si), which leaves", "length_ang": 1.848, "bond_order": 0.58, "charge": -0.98, "hydrogen_bonds_accepted": 1}, {"atoms": "Ge2–O1", "group": "OH₂", "length_ang": 1.995, "bond_order": 0.42, "charge": -0.7, "hydrogen_bonds_accepted": 0, "angle_from_the_leaving_atom": 88}, {"atoms": "Ge2–F3", "group": "F", "length_ang": 1.819, "bond_order": 0.52, "charge": -0.63, "hydrogen_bonds_accepted": 0, "angle_from_the_leaving_atom": 91}, {"atoms": "Ge2–F4", "group": "F", "length_ang": 1.818, "bond_order": 0.53, "charge": -0.63, "hydrogen_bonds_accepted": 0, "angle_from_the_leaving_atom": 94}, {"atoms": "Ge2–F7", "group": "F", "length_ang": 1.846, "bond_order": 0.5, "charge": -0.61, "hydrogen_bonds_accepted": 1, "angle_from_the_leaving_atom": 175}, {"atoms": "Ge2–F8", "group": "F", "length_ang": 1.83, "bond_order": 0.51, "charge": -0.62, "hydrogen_bonds_accepted": 0, "angle_from_the_leaving_atom": 91}]}, {"point": "intermediate 7", "what": "an adduct", "molecules": "GeSiH₅O₃F₂⁻ + 2 HF + 2 H₂O", "free_energy_at_25_C_kJ_per_mol": {"ωB97M-V": -10.1, "PBE0-D3(BJ)": -9.7, "r²SCAN-D4": -25.1, "LC-ωPBE-D3(BJ)": -2.9, "ωB97M-V in C-PCM": -20.1}, "energy_without_thermal_terms_by_ωB97M-V_kJ_per_mol": -93.8, "centre": "Ge2", "centre's_charge": 1.81, "centre's_neighbours": [{"atoms": "Ge2–O5", "group": "O(Si), which leaves", "length_ang": 1.788, "bond_order": 0.71, "charge": -0.98, "hydrogen_bonds_accepted": 0}, {"atoms": "Ge2–O1", "group": "OH", "length_ang": 1.813, "bond_order": 0.67, "charge": -0.81, "hydrogen_bonds_accepted": 1, "angle_from_the_leaving_atom": 119}, {"atoms": "Ge2–F3", "group": "F", "length_ang": 1.829, "bond_order": 0.51, "charge": -0.64, "hydrogen_bonds_accepted": 0, "angle_from_the_leaving_atom": 90}, {"atoms": "Ge2–F4", "group": "F", "length_ang": 1.863, "bond_order": 0.47, "charge": -0.64, "hydrogen_bonds_accepted": 0, "angle_from_the_leaving_atom": 90}, {"atoms": "Ge2–O11", "group": "OH", "length_ang": 1.809, "bond_order": 0.7, "charge": -0.85, "hydrogen_bonds_accepted": 1, "angle_from_the_leaving_atom": 122}]}], "ways_into_side_wells": [{"from": "intermediate 2", "to": "intermediate 6", "point": "saddle 7", "what": "Between the two ends of its descents, H16 moves from O9 to O1 and H21 moves from O10 to O9.", "unstable_mode_per_cm": "444i", "that_mode_mostly_changes": ["O9–H21", "O10–H21"], "free_energy_at_25_C_kJ_per_mol": {"ωB97M-V": -23.0, "PBE0-D3(BJ)": -15.4, "r²SCAN-D4": -45.2, "LC-ωPBE-D3(BJ)": -12.5, "ωB97M-V in C-PCM": -24.4}, "energy_without_thermal_terms_by_ωB97M-V_kJ_per_mol": -108.2, "centre": "Ge2", "centre's_charge": 1.81, "centre's_neighbours": [{"atoms": "Ge2–O5", "group": "O(Si), which leaves", "length_ang": 1.905, "bond_order": 0.51, "charge": -0.97, "hydrogen_bonds_accepted": 1}, {"atoms": "Ge2–O1", "group": "OH", "length_ang": 1.869, "bond_order": 0.59, "charge": -0.85, "hydrogen_bonds_accepted": 1, "angle_from_the_leaving_atom": 93}, {"atoms": "Ge2–F3", "group": "F", "length_ang": 1.833, "bond_order": 0.51, "charge": -0.64, "hydrogen_bonds_accepted": 0, "angle_from_the_leaving_atom": 91}, {"atoms": "Ge2–F4", "group": "F", "length_ang": 1.845, "bond_order": 0.5, "charge": -0.63, "hydrogen_bonds_accepted": 0, "angle_from_the_leaving_atom": 88}, {"atoms": "Ge2–F7", "group": "F", "length_ang": 1.838, "bond_order": 0.51, "charge": -0.64, "hydrogen_bonds_accepted": 0, "angle_from_the_leaving_atom": 176}, {"atoms": "Ge2–F8", "group": "F", "length_ang": 1.871, "bond_order": 0.46, "charge": -0.62, "hydrogen_bonds_accepted": 1, "angle_from_the_leaving_atom": 90}], "other_changing_bonds": [{"atoms": "O1–H16", "length_ang": 1.517, "bond_order": 0.2}, {"atoms": "O9–H16", "length_ang": 1.033, "bond_order": 0.64}, {"atoms": "O9–H21", "length_ang": 1.269, "bond_order": 0.37}, {"atoms": "O10–H21", "length_ang": 1.156, "bond_order": 0.47}]}], "net_reaction": {"about": "That bond's reaction with the neutral reagent, between separate molecules in the continuum with no explicit water, each at 1 mol/L but for water, which is pure. Against eight measured equilibria, ωB97M-V's net reactions are 28 kJ/mol (109%) too favourable for the four in which HF replaces a borate's OH, and 6 (47%) off on average for the rest. Against the NBS tables (Wagman et al., J. Phys. Chem. Ref. Data 11, Suppl. 2, 1982), ωB97M-V in SMD hydrates a lone HF 14 kJ/mol (43%) too weakly, and a water 4 kJ/mol (16%) too strongly, which by itself makes the side with HF too high.", "smiles": "F + [OH][Ge]([F])([F])[O][SiH3] >> O[SiH3] + [OH][Ge]([F])([F])[F]", "free_energy_at_25_C_kJ_per_mol": {"ωB97M-V": -11.1, "PBE0-D3(BJ)": -10.2, "r²SCAN-D4": -15.3, "LC-ωPBE-D3(BJ)": -8.7, "CCSD(T)": -6.9, "ωB97M-V in C-PCM": -4.9}, "energy_without_thermal_terms_by_ωB97M-V_kJ_per_mol": -5.5}, "other_saddles_or_held_points": {"about": "These are the structures' own B3LYP-D4 energies, with no thermal terms, above the reactants' complex. None is on the paths above.", "list": [{"between": ["intermediate 1", "an adduct"], "is_a_saddle": true, "energy_kJ_per_mol": -24.6, "changing_bonds_ang": ["O–H 1.37", "Ge–O 3.01", "F–H 1.03"]}, {"between": ["intermediate 7", "intermediate 4"], "is_a_saddle": true, "energy_kJ_per_mol": -23.0, "changing_bonds_ang": ["F–H 1.07", "F–H 1.22", "O–H 1.18", "O–H 1.23"]}, {"between": ["intermediate 6", "intermediate 1"], "is_a_saddle": true, "energy_kJ_per_mol": -18.4, "changing_bonds_ang": ["Ge–F 2.50", "F–H 1.08", "O–H 1.28"]}, {"between": ["the reactants' complex", "intermediate 7"], "is_a_saddle": true, "energy_kJ_per_mol": 12.1, "changing_bonds_ang": ["Ge–O 2.69"]}]}, "starts_in_the_search": 8977, "series": ["Ge–OSiH₃, with OH or F on the centre, in which what changes is the number of F groups on the centre", "Ge(OH)F₂–OSiH₃ with each etchant"], "structures_ang": {"the separate cluster": ["O -0.495 -1.999 0.074", "Ge -1.225 -0.424 0.258", "F -2.601 -0.207 -0.789", "F -1.912 -0.199 1.846", "O -0.098 0.848 -0.045", "Si 1.522 1.114 -0.334", "H -1.110 -2.737 0.234", "H 1.848 0.696 -1.716", "H 2.334 0.344 0.635", "H 1.737 2.566 -0.162"], "the reactants' complex": ["O 2.407 0.120 0.658", "Ge 1.663 1.294 -0.366", "F 2.940 2.156 -1.187", "F 0.828 2.545 0.521", "O 0.504 0.764 -1.561", "Si 0.485 -0.160 -2.952", "F -2.020 1.451 2.240", "F -0.543 0.287 3.536", "O 0.763 -1.374 1.927", "O -2.104 0.439 -0.228", "O -1.233 -2.124 0.197", "H 1.734 -0.482 1.158", "H 0.835 -1.560 -2.622", "H 1.455 0.393 -3.925", "H -0.895 -0.075 -3.474", "H -1.286 0.877 2.892", "H 0.071 -1.692 1.294", "H 0.280 -0.783 2.557", "H -2.070 0.845 0.672", "H -1.308 0.767 -0.682", "H -1.598 -1.225 -0.006", "H -0.907 -2.465 -0.649"], "saddle 1": ["O 1.864 -0.924 -0.594", "Ge 1.526 0.639 -1.239", "F 2.865 0.999 -2.311", "F 0.192 0.628 -2.377", "O 1.384 1.986 -0.157", "Si 0.388 3.282 0.157", "F -1.340 0.817 0.384", "F -0.682 0.248 2.496", "O 0.804 -1.782 1.586", "O -1.912 -1.244 -1.168", "O -1.116 -3.339 0.394", "H 1.413 -1.189 0.288", "H -0.693 3.383 -0.845", "H 1.247 4.489 0.071", "H -0.147 3.171 1.529", "H -1.010 0.542 1.466", "H 0.124 -2.405 1.226", "H 0.283 -1.061 2.013", "H -1.715 -0.466 -0.586", "H -1.333 -1.115 -1.935", "H -1.415 -2.633 -0.235", "H -0.724 -4.026 -0.165"], "intermediate 1": ["O 0.629 -1.499 -1.111", "Ge 0.380 0.116 -1.830", "F -1.212 -0.433 -2.530", "F 0.926 0.478 -3.489", "O -0.455 1.421 -0.913", "Si 0.211 2.660 -0.028", "F 2.018 0.728 -1.238", "F 0.137 -1.805 2.617", "O 2.371 -1.697 0.991", "O -2.728 0.301 0.303", "O -1.317 -1.974 0.733", "H 1.373 -1.505 -0.454", "H -0.942 3.447 0.472", "H 0.985 2.154 1.130", "H 1.068 3.528 -0.867", "H 2.890 -0.898 1.168", "H 1.666 -1.698 1.674", "H -0.673 -1.893 -0.018", "H -2.894 0.830 1.098", "H -2.004 0.770 -0.169", "H -1.890 -1.164 0.649", "H -0.538 -1.867 1.811"], "saddle 2": ["O 2.203 2.354 -0.348", "Ge 1.513 0.775 0.161", "F 2.185 0.857 1.851", "F 0.742 0.319 -1.444", "O -0.157 1.126 0.797", "Si -0.596 1.515 2.344", "F 2.820 -0.390 -0.245", "F 0.698 -1.533 0.995", "O -1.075 -2.310 -0.414", "O -2.266 0.100 -0.665", "O 0.486 -2.120 -2.634", "H 1.962 2.561 -1.264", "H -2.055 1.782 2.286", "H 0.096 2.737 2.822", "H -0.356 0.407 3.299", "H -0.613 -2.394 -1.287", "H -1.642 -1.498 -0.517", "H 0.047 -2.015 -3.492", "H -1.523 0.544 -0.190", "H 0.670 -1.206 -2.328", "H -3.053 0.277 -0.128", "H -0.085 -1.888 0.401"], "intermediate 2": ["O -1.777 -0.507 0.619", "Ge -0.184 -0.940 1.472", "F -0.468 -2.748 1.259", "F 1.406 -1.340 2.318", "O 0.761 -0.845 -0.166", "Si 2.272 -1.458 -0.436", "F 0.191 0.869 1.802", "F -1.042 -0.998 3.102", "O 0.183 2.826 0.016", "O 0.026 0.981 -1.763", "O -2.434 0.306 -1.801", "H -2.494 -0.524 1.270", "H 2.385 -2.877 -0.025", "H 3.334 -0.667 0.233", "H 2.494 -1.370 -1.903", "H 0.222 2.169 0.755", "H 1.030 3.297 0.040", "H -2.299 -0.027 -0.865", "H 0.099 1.803 -1.157", "H 0.333 0.205 -1.143", "H -0.978 0.803 -1.898", "H -3.059 1.043 -1.730"], "saddle 3": ["O -1.204 1.223 -1.263", "Ge 0.582 0.803 -1.485", "F 2.345 0.309 -1.624", "F 0.227 -0.079 -3.052", "O 0.373 -0.893 -0.501", "Si 1.413 -2.200 -0.622", "F 0.958 1.642 0.117", "F 0.963 2.346 -2.386", "O -0.889 -0.823 1.566", "O 0.975 0.759 2.662", "O -2.760 0.911 0.881", "H -1.690 0.936 -2.050", "H 0.699 -3.332 0.017", "H 2.678 -1.964 0.111", "H 1.682 -2.516 -2.039", "H -1.681 -0.230 1.401", "H -0.277 -0.287 2.142", "H -3.604 0.536 0.587", "H 0.668 1.471 3.245", "H -0.271 -0.854 0.477", "H 1.050 1.170 1.771", "H -2.236 1.073 0.047"], "intermediate 3": ["O 1.719 0.369 -1.192", "Ge 1.626 0.200 0.644", "F 3.143 1.165 0.930", "F 0.565 1.697 0.690", "O -0.032 -0.931 0.472", "Si -0.100 -2.599 0.689", "F 1.400 0.025 2.443", "F 2.528 -1.397 0.619", "O -1.994 0.110 -0.655", "O -2.052 2.278 1.023", "O -0.438 0.926 -2.703", "H 2.214 -0.377 -1.564", "H 0.473 -2.950 2.002", "H -1.542 -2.936 0.649", "H 0.602 -3.305 -0.404", "H -0.432 1.879 -2.880", "H -0.874 -0.476 0.000", "H 0.386 0.752 -2.172", "H -2.361 2.065 1.917", "H -2.194 0.895 -0.089", "H -1.082 2.134 1.048", "H -1.553 0.477 -1.468"], "saddle 4": ["O -0.530 1.366 1.289", "Ge 0.794 1.952 0.235", "F 1.980 1.560 1.553", "F -0.319 2.116 -1.196", "O 0.729 -0.973 -0.292", "Si 2.136 -1.596 -0.913", "F 2.081 1.521 -0.933", "F 0.981 3.709 0.435", "O -1.704 -0.956 -1.584", "O -2.931 0.759 0.152", "O -0.022 -1.115 2.259", "H -1.391 1.251 0.808", "H 2.210 -1.167 -2.326", "H 2.103 -3.081 -0.853", "H 3.322 -1.126 -0.158", "H -2.032 -1.868 -1.563", "H -0.814 -0.994 -1.159", "H -0.853 -1.593 2.401", "H -2.582 0.124 -0.523", "H 0.480 -1.175 0.653", "H -3.350 1.466 -0.361", "H -0.286 -0.178 2.077"], "the products' complex": ["O -0.242 -0.602 -1.797", "Ge -0.593 1.085 -1.128", "F -2.213 1.155 -1.973", "F 0.229 1.956 -2.500", "O 1.381 -2.123 -0.457", "Si 2.943 -1.582 -0.363", "F -0.977 2.708 -0.337", "F 0.962 1.013 -0.179", "O -1.553 0.254 0.424", "O -0.305 -1.698 1.663", "O -2.228 2.291 2.032", "H -1.039 -1.005 -2.172", "H 3.281 -0.741 -1.537", "H 3.174 -0.811 0.884", "H 3.825 -2.776 -0.340", "H -1.866 0.915 1.103", "H -1.052 -0.473 0.915", "H -3.175 2.502 2.053", "H 0.199 -1.372 2.425", "H 0.740 -1.558 -0.997", "H 0.376 -1.950 0.992", "H -1.866 2.812 1.287"], "held point 1": ["O -0.574 1.814 -0.201", "Ge -0.272 0.849 -1.609", "F -0.449 1.876 -3.015", "F 1.422 0.429 -1.701", "O -1.285 -0.529 -1.870", "Si -1.239 -2.183 -2.038", "F -1.835 -1.108 2.010", "F -2.373 1.022 1.314", "O 1.628 2.524 1.327", "O 2.587 -0.035 1.588", "O 0.519 -1.655 0.641", "H -1.329 1.473 0.408", "H -2.103 -2.500 -3.200", "H -1.793 -2.817 -0.824", "H 0.141 -2.645 -2.301", "H -2.098 -0.131 1.700", "H 0.842 2.336 0.765", "H 2.201 3.082 0.779", "H 2.793 -0.176 2.525", "H 2.291 0.907 1.530", "H -0.289 -1.462 1.155", "H 1.214 -1.070 1.017"], "intermediate 4": ["O 1.181 2.337 1.628", "Ge -0.149 1.494 0.786", "F 0.083 2.560 -0.669", "F -0.325 0.255 2.145", "O -1.846 2.013 0.953", "Si -3.044 1.515 1.976", "F 1.884 -2.114 -3.352", "F 1.800 -3.504 -1.543", "O 0.789 -2.244 0.515", "O 1.115 0.293 -2.663", "O 0.158 0.051 -0.335", "H 1.333 1.933 2.498", "H -4.238 2.327 1.638", "H -3.365 0.079 1.783", "H -2.685 1.750 3.396", "H 1.845 -2.815 -2.454", "H 0.010 -2.737 0.816", "H 1.156 -2.760 -0.253", "H 1.435 -0.604 -2.951", "H 1.897 0.867 -2.677", "H 0.400 -0.885 0.048", "H 0.563 0.189 -1.284"], "saddle 5": ["O 0.739 -0.188 1.854", "Ge 0.759 1.120 0.632", "F 1.324 1.795 -0.927", "F 2.237 1.812 1.403", "O -0.408 2.366 1.156", "Si -2.040 2.523 1.007", "F 2.328 -0.762 -0.562", "F 1.644 -2.901 -0.110", "O -0.817 -2.207 0.575", "O 0.773 -0.459 -2.729", "O -0.553 0.149 -0.536", "H 0.113 -0.907 1.648", "H -2.446 3.663 1.864", "H -2.431 2.808 -0.396", "H -2.744 1.297 1.460", "H 1.991 -1.867 -0.311", "H -1.546 -2.839 0.492", "H 0.011 -2.663 0.286", "H 0.528 -1.334 -3.068", "H 1.515 -0.623 -2.101", "H -0.802 -0.759 -0.181", "H -0.175 -0.023 -1.456"], "intermediate 5": ["O 0.393 -1.476 0.874", "Ge -0.710 0.054 1.058", "F 0.285 0.526 2.507", "F -1.702 1.582 1.239", "O -1.562 -0.365 -0.536", "Si -3.014 0.182 -1.083", "F 2.719 -1.492 1.296", "F -1.896 -0.859 2.099", "O 0.500 -0.149 -2.363", "O 3.049 1.158 1.002", "O 0.607 1.151 -0.008", "H 1.661 -1.479 1.096", "H -4.080 0.075 -0.055", "H -2.941 1.591 -1.548", "H -3.386 -0.668 -2.243", "H 3.105 0.183 1.133", "H -0.298 -0.496 -1.906", "H 3.712 1.366 0.326", "H 1.530 1.201 0.393", "H 0.195 -1.948 0.051", "H 0.720 0.765 -0.920", "H 1.112 -0.900 -2.413"], "saddle 6": ["O -3.335 0.784 0.415", "Ge -1.648 0.167 0.503", "F -0.877 1.776 0.183", "F -1.248 0.401 2.252", "O 0.799 -0.629 0.757", "Si 1.443 -0.868 2.285", "F 0.277 -2.207 -1.359", "F -2.003 -1.575 0.888", "O 0.087 1.336 -2.822", "O 2.079 1.276 -0.938", "O -1.241 -0.387 -1.214", "H -0.437 -1.424 -1.337", "H 1.599 0.466 2.894", "H 0.577 -1.740 3.109", "H 2.770 -1.515 2.132", "H 2.890 0.827 -1.222", "H 0.866 1.398 -2.215", "H -0.269 2.236 -2.869", "H 1.649 0.648 -0.318", "H -3.975 0.067 0.545", "H -0.842 0.333 -1.776", "H 0.839 -1.368 0.108"], "intermediate 6": ["O -0.186 -1.210 -0.072", "Ge 0.247 0.031 1.429", "F 1.952 0.148 0.807", "F 0.636 1.092 2.854", "O -0.271 1.438 0.347", "Si -1.781 2.046 0.115", "F 0.730 -1.465 2.396", "F -1.470 -0.209 2.016", "O 0.470 -3.652 0.800", "O 1.476 1.964 -1.689", "O 0.932 -0.614 -2.362", "H 0.015 -2.167 0.128", "H -2.358 2.613 1.360", "H -1.645 3.142 -0.879", "H -2.721 1.035 -0.431", "H -0.283 -4.234 0.988", "H 0.633 -3.166 1.633", "H 0.292 -0.654 -3.089", "H 1.050 2.644 -2.232", "H 0.246 -0.984 -0.960", "H 0.884 1.853 -0.904", "H 1.153 0.348 -2.256"], "intermediate 7": ["O 1.376 0.125 0.083", "Ge -0.150 0.489 0.993", "F 0.508 2.154 1.366", "F -0.828 -1.198 0.586", "O -0.240 0.118 2.740", "Si -0.760 -1.241 3.524", "F 2.192 1.881 -1.366", "F -0.384 -0.287 -3.409", "O -0.405 1.877 -2.351", "O 1.254 -1.799 -1.790", "O -1.522 1.264 0.103", "H 0.641 -1.358 -2.416", "H -2.188 -1.531 3.242", "H 0.060 -2.428 3.179", "H -0.608 -0.960 4.973", "H 0.528 2.047 -2.096", "H -0.877 1.757 -1.488", "H -0.402 0.643 -2.960", "H 0.800 -2.615 -1.528", "H 1.293 -0.671 -0.513", "H 1.877 1.149 -0.725", "H -2.167 0.583 -0.149"], "saddle 7": ["O 1.641 0.510 -0.136", "Ge 0.875 -0.517 1.224", "F 1.364 -2.052 0.351", "F 0.129 -1.506 2.592", "O -0.829 -0.540 0.373", "Si -2.281 -0.811 1.108", "F 2.463 -0.540 2.150", "F 0.386 1.033 2.152", "O 1.605 -0.495 -2.470", "O -0.726 -1.033 -2.128", "O 0.064 2.939 0.273", "H 1.211 1.386 -0.183", "H -2.465 0.019 2.322", "H -3.327 -0.436 0.119", "H -2.485 -2.239 1.461", "H 1.714 -0.056 -1.541", "H 1.745 0.204 -3.130", "H 0.083 2.409 1.098", "H -1.313 -0.415 -2.595", "H -0.801 -0.819 -1.118", "H 0.370 -0.778 -2.393", "H 0.577 3.736 0.474"]}, "run_times": ["search by a learned potential (OrbMol-v2) plus a model of solvation, 3 runs (12 to 22 atoms): 138 to 1,029 s each on 16 vCPUs (AMD EPYC, Intel Xeon).", "convergence of saddles, with the descents to their ends, by B3LYP-D4 in C-PCM water, in PySCF, 13 runs (22 atoms): 260 to 888 s each on 8 vCPUs (AMD EPYC, Intel Xeon).", "relaxation of the lowest candidates by B3LYP-D4 in C-PCM water, in PySCF, 11 runs (22 atoms): 73 to 503 s each on 8 vCPUs (AMD EPYC, Intel Xeon).", "vibrations by B3LYP-D4 in C-PCM water, in PySCF, 17 runs (22 atoms): 418 to 869 s each on 16 vCPUs (AMD EPYC, Intel Xeon).", "def2-TZVPD single points in PySCF, in four functionals in SMD water, and in ωB97M-V also in C-PCM and a vacuum, 25 runs (2 to 22 atoms): 11 to 1,041 s each on 4 vCPUs (AMD EPYC, Intel Xeon).", "search by a learned potential (OrbMol-v2) plus a model of solvation, 4 runs (2 to 10 atoms): 11 to 204 s each on 4 vCPUs (AMD EPYC).", "relaxation of the lowest candidates by B3LYP-D4 in C-PCM water, in PySCF, 8 runs (2 to 12 atoms): 12 to 192 s each on 4 vCPUs (AMD EPYC, Intel Xeon).", "vibrations by B3LYP-D4 in C-PCM water, in PySCF, 7 runs (2 to 12 atoms): 7 to 223 s each on 4 vCPUs (AMD EPYC, Intel Xeon)."]}